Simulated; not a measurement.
{"formula": "Na2PuZr2Te6", "space_group": "C2/m", "property": "relaxed structure and formation energy", "method": {"name": "r²SCAN+rVV10", "program": "dft", "known_error": "On compounds of Pa to Cm in our tests, with or without rVV10, it missed over 50 measured formation enthalpies by 0.07 to 0.08 eV per atom and 147 volumes by 2.2% on average."}, "notes": ["A learned potential took the relaxation's first steps, and DFT finished it. No distortion of lower symmetry was looked for, except any that an order of spins or orbitals brings, so the crystal may be unstable against one.", "The values with spin–orbit coupling rest on a further run, with no atom moved and the spins started along c. All the others leave it out. With Pa to Cm we haven't tested the coupling's effect on the formation energy against measurement, and it can differ much between functionals and between programs.", "The hull is built from a list of measured and predicted phases of these elements, in the same method. Most of those were relaxed by a learned potential and then loosely by DFT, which in a few left the potential's cell as it was.", "In our tests the cohesive energies of 22 transition metals missed by 0.4 eV per atom on average, and a compound carries its elements' errors in proportion.", "In our tests the cohesive energies of Th to Cm missed by up to 1 eV per atom.", "The density takes Pu's mass number as 244.", "The states at the Fermi level are averaged over about 0.1 eV.", "A label such as Te1 counts that element's sites, in the structure's order.", "The formation energy is relative to bcc Na, distorted δ-Pu (not its usual form, antiferromagnetic in r²SCAN+rVV10, unlike the real metal), ω-Zr (lower in r²SCAN+rVV10 than its usual form) and trigonal Te.", "Our list of phases has no other structure of this formula, so none was compared.", "A partly filled 5f shell has several states in r²SCAN, and a calculation can end in one that is up to 0.1 eV per atom above the lowest, with another gap and another ranking of the magnetic orders. In our tests, r²SCAN's volumes for metals with moments on plutonium ran from 6% too small to 10% too large.", "The moments on plutonium are the spins alone, without the orbital moment, which opposes the spin and is usually as large or larger. The real moments on plutonium, and their order, may be quite different, and in many such metals they vanish. With five 5f electrons plutonium's real moment is about 1 μB at most, and with six it is zero, so a larger spin here doesn't mean a larger real moment.", "Plutonium has no stable isotope, so this crystal is radioactive.", "DFT can miss strong correlation in the 5f bands of plutonium, so the real states at the Fermi level may be quite different.", "r²SCAN+rVV10 can give a metal moments that are too large, or that the real one lacks, and can choose the wrong order."], "caution": "Some of these results are doubtful; see the notes after them.", "structure": {"cell": {"a": 7.242, "b": 12.792, "c": 7.853, "beta": 107.79}, "sites": [["Na", "4g", 0, 0.1573, 0], ["Pu", "2c", 0, 0, 0.5], ["Zr", "4h", 0, 0.332, 0.5], ["Te", "4i", 0.2818, 0, 0.2681], ["Te", "8j", 0.2515, 0.1757, 0.733]], "relaxed_in": "r²SCAN+rVV10", "before_relaxation": {"source": "a calculated one from the Alexandria database", "space_group": "C2/m", "cell": {"a": 7.281, "b": 12.692, "c": 8.081, "beta": 107.05}, "sites": [["Na", "4g", 0, 0.1596, 0], ["Pu", "2c", 0, 0, 0.5], ["Zr", "4h", 0, 0.3323, 0.5], ["Te", "4i", 0.2805, 0, 0.2736], ["Te", "8j", 0.2494, 0.1741, 0.7277]]}}, "values": {"formation_energy_eV_per_atom": -1.165, "energy_above_hull_meV_per_atom": 31, "cohesive_energy_eV_per_atom": 4.16, "band_gap_eV": 0.0, "states_at_fermi_level_per_eV_per_atom": 0.43, "unenhanced_sommerfeld_coefficient_mJ_per_K2_per_mol_of_atoms": 1.01, "density_g_per_cm3": 5.94, "volume_Å3_per_atom": 31.49, "magnetic_order": "antiferromagnetic", "kind_of_order_is_decided_in_this_method": false, "net_moment_μB_per_formula_unit": 0.0, "formation_energy_with_spin_orbit_eV_per_atom": -1.15, "band_gap_with_spin_orbit_eV": 0.0, "states_at_fermi_level_with_spin_orbit_per_eV_per_atom": 0.47, "dimensions_of_bonding": 3, "is_polar": false, "nearest_neighbours_Å": {"Zr–Te": 2.93, "Pu–Te": 3.11, "Na–Te": 3.15}, "neighbours": {"Na": "6 Te (2 at 3.15, 2 at 3.17 and 2 at 3.18 Å) [NaTe₆ octahedron, angles 81 to 101°]", "Pu": "6 Te (4 at 3.11 and 2 at 3.12 Å) [PuTe₆ octahedron]", "Zr": "6 Te (2 at 2.93, 2 at 2.94 and 2 at 2.95 Å) [ZrTe₆ octahedron, angles 86 to 95°]", "Te1": "2 Zr at 2.95 Å, 1 Pu at 3.12 Å and 2 Na at 3.17 Å", "Te2": "2 Zr at 2.93 and 2.94 Å, 1 Pu at 3.11 Å and 2 Na at 3.15 and 3.18 Å"}, "lowest_mixture_of_other_formulas": [{"formula": "NaZr2Te4", "space_group": "P2/m", "share_of_atoms": 0.636, "formation_energy_eV_per_atom": -1.1, "structure_is_from": "Alexandria"}, {"formula": "NaPuTe2", "space_group": "R-3m", "share_of_atoms": 0.364, "formation_energy_eV_per_atom": -1.364, "structure_is_from": "Alexandria"}], "energy_above_that_mixture_meV_per_atom": 31}, "notes_on_the_results": {"notes": ["Through its 6 Te, Na shares edges with 3 Na, 2 Pu and 4 Zr, and corners with 2 Pu and 4 Zr. Through its 6 Te, Pu shares edges with 4 Na and 6 Zr, and corners with 4 Na. Through its 6 Te, Zr shares edges with 4 Na, 3 Pu and 3 Zr, and corners with 4 Na.", "The magnetic order is undecided, since the lowest states are too close to rank with confidence."]}, "run_times": {"relaxation_and_ground_state": ["The learned potential PET-OMat, first guess at the structure, which DFT may not use (11 atoms): 10 s on 4 vCPUs (AMD EPYC).", "r²SCAN+rVV10 single point (11 atoms, 30 k-points, spin-polarised): 11 min on 4 vCPUs (Intel Xeon).", "r²SCAN+rVV10 single point, 11 runs (spin-polarised): from 3.2 min (11 atoms, 192 k-points, light settings) to 21 min (44 atoms, 48 k-points, light settings) on 16 vCPUs (Intel Xeon), summing to 1.7 h.", "r²SCAN+rVV10 single point (22 atoms, 147 k-points, spin-polarised): 18 min on 32 vCPUs (Intel Xeon).", "r²SCAN+rVV10 relaxation, with its SCF unconverged (11 atoms, 108 k-points, spin-polarised): 5.4 min on 16 vCPUs (Intel Xeon).", "r²SCAN+rVV10 relaxation (11 atoms, 108 k-points, spin-polarised, 7 steps): 17 min on 16 vCPUs (Intel Xeon).", "r²SCAN+rVV10 single point with band energies, with its SCF unconverged (22 atoms, 147 k-points, bands at 120 k-points, spin-polarised): 6.3 min on 16 vCPUs (AMD EPYC).", "r²SCAN+rVV10 single point with band energies (22 atoms, 147 k-points, bands at 120 k-points, spin-polarised): 11 min on 32 vCPUs (Intel Xeon).", "r²SCAN+rVV10 single point with density of states (22 atoms, 30 k-points, 240-point k-mesh for the density of states, spin-polarised): 8.6 min on 16 vCPUs (Intel Xeon).", "r²SCAN+rVV10+SOC single point with density of states (22 atoms, 30 k-points, 240-point k-mesh for the density of states): 35 min on 16 vCPUs (Intel Xeon).", "Together these used 63 vCPU-hours."]}}